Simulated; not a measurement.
{"formula": "HgP2", "space_group": "P6_3/mmc", "property": "lattice thermal conductivity", "of": {"temperature_K": 300}, "method": {"name": "the phonons' Boltzmann equation with three-phonon, four-phonon and isotope scattering, and wave-like tunnelling between branches, on forces from r²SCAN+rVV10", "program": "The DFT code, phono3py 4.13 and FourPhonon 1.3, with our own scripts for the force constants", "known_error": "In our tests near 300 K, some in PBEsol, crystals that were too anharmonic for this method or had imaginary modes came out at 0.3 to 4 times the measured value."}, "notes": ["Wavevectors q are in the reciprocal axes of the conventional cell.", "The values leave out spin–orbit coupling."], "caution": "Some of these results are doubtful; see the notes after them.", "values": {"conductivity_W_per_m_K": null}, "structure": {"cell": {"a": 3.264, "c": 14.633}, "sites": [["Hg", "2b", 0, 0, 0.25], ["P", "4f", "1/3", "2/3", 0.042]], "relaxed_in": "r²SCAN+rVV10", "starting_structure": "a calculated one from the Alexandria database"}, "ground_state": {"method": "r²SCAN+rVV10", "program": "dft", "energy_above_hull_meV_per_atom": 38, "magnetic_order": "none"}, "notes_on_the_results": {"notes": ["The conductivity isn't settled, since at 300 K the calculated widths of its phonons are on average 19.1% of their frequencies, counting none as over 100%, and we trust this perturbation theory only up to 8%. Without four-phonon scattering, whose calculated rates are unsure once they are so high, the mean width would be 8.2%. The fitted force constants give no imaginary phonon.", "The solution itself came to 8.89 W/(m K), as a mean over directions. That and the figures below may be far off, and count as no values. In our tests, crystals that were too anharmonic mostly came out at 0.4 to 0.9 times their measured conductivities, but CuI at 4 times. The force constants were fitted to the forces in 92 randomly displaced supercells, with Born charges found by perturbation theory with r²SCAN.", "By direction, the solution came to 13.2 W/(m K) in the plane of a and b, and 0.27 along c. Across weak bonds the value is the least sure: in three layered crystals, other random supercells moved it by 11 to 24%, and the ratio of the best direction to the worst by up to 37%.", "The heat capacity is 1.64 MJ/(m³ K). In displacements as large as classical thermal motion's, the cubic forces are 17% of the harmonic ones. The strongest bonds set that figure, which says little of a loosely held atom. Over all the modes, most of which carry little heat, the phonons' widths are on average 19.1% of their frequencies, and would be 8.2% without four-phonon scattering. Four-phonon collisions make 18% of the scattering of those that carry the heat.", "Half of the heat is carried by phonons below 153 cm⁻¹, and nine tenths below 398, in a spectrum that reaches 532 and whose widest gap runs from 257 to 391. Half is carried by free paths of over 25 nm, in modes that hold 5.0% of the heat capacity. Half is carried by phonons that are faster than 4.1 km/s, and half by those that live longer than 5.7 ps. These medians follow whichever modes still carry the heat, so more scattering can raise them. Those figures are of the mean over directions. In the worst one, half of the heat is carried by modes that hold 1.4% of the heat capacity, and the carriers' velocities have a median component that way of 0.72 km/s, and their lifetimes a median of 4.6 ps. In the best, those are 3.4%, 3.2 km/s and 5.7 ps.", "By frequency, 47% of the heat is carried below 150 cm⁻¹, and from there, in steps of 50 cm⁻¹, the shares are 34, 10, 0, 0, 0 and 7%, with 3% above 450. By branch, counted from the lowest at each wavevector, the first 6 carry 0, 0, 0, 0, 0 and 0%, and the other 12 together 99%.", "These are the 8 modes with the largest shares of the heat on this mesh of 2,205 wavevectors, each with its number of equivalent wavevectors, its frequency, speed and lifetime, and their joint share: branch 12 at q = (2/21, 1/21, 2/5), ×24, 122 cm⁻¹, 6.8 km/s, 6.4 ps, 1.3%; branch 11 at q = (2/21, 1/21, 1/5), ×24, 121 cm⁻¹, 6.8 km/s, 5.7 ps, 1.2%; branch 11 at q = (2/21, 1/21, 2/5), ×24, 122 cm⁻¹, 6.8 km/s, 5.7 ps, 1.1%; branch 12 at q = (2/21, 1/21, 1/5), ×24, 122 cm⁻¹, 6.7 km/s, 5.7 ps, 1.1%; branch 12 at q = (1/7, 1/21, 2/5), ×24, 157 cm⁻¹, 5.8 km/s, 7.1 ps, 1.1%; branch 11 at q = (1/7, 1/21, 2/5), ×24, 157 cm⁻¹, 5.9 km/s, 6.8 ps, 1.1%; branch 12 at q = (1/7, 1/21, 1/5), ×24, 157 cm⁻¹, 5.8 km/s, 7.0 ps, 1.1%; branch 11 at q = (1/7, 1/21, 1/5), ×24, 157 cm⁻¹, 5.9 km/s, 6.7 ps, 1.0%. The modes nearest Γ also stand for the longer waves that the mesh misses, so their shares, and those of the lowest frequencies, depend on the mesh. The four-phonon rates are sampled at random, so the lifetime and share of a mode that is scattered mostly that way can be far off.", "It would be 29% higher without four-phonon scattering, the same with one isotope of each element, and 9% lower by relaxation times, which treat every collision as resisting the flow. Tunnelling between modes gives 1% of it, or 0.06 W/(m K), which is left out of the shares of the heat above. In grains of 100 nm, whose walls scatter every phonon, it is 7.25 W/(m K), or 82% as much. Of the heat in those grains, tunnelling aside, half is carried below 157 cm⁻¹ and nine tenths below 407, and the lowest three branches carry 1%. With tunnelling, the conductivity within such a grain is 10.8 W/(m K) along a, 10.8 along b and 0.23 along c.", "By the fitted force constants, the lowest optical mode at Γ is 14 cm⁻¹, moving the atoms mostly perpendicular to c, with 100% of its kinetic energy on Hg; and the lowest mode of the waves that double the cell, at A, is 9 cm⁻¹, moving the atoms mostly perpendicular to c, with 82% of its kinetic energy on Hg and 18% on P. Under 40 cm⁻¹ the fit can be off by tens of cm⁻¹, and can hide a weak instability. A mode can be low because its atoms are heavy, so these shares needn't show which atom is held most loosely.", "At 300 K its phonons are strongly damped. Heat then also shifts their frequencies, which is left out, and can change the value by a third or more.", "In its harmonic spectrum, by frozen waves, a mode at Γ or on the zone's boundary is too soft, beside the calculation's noise, to be sure of its frequency or that it's real.", "The remaining notes are on the crystal's structure and ground state.", "Another structure of this formula, one built by analogy with a form of CdP₂, in space group Pna2_1, lies 34 meV per atom below the crystal.", "In r²SCAN+rVV10, a gap as narrow as this crystal's is often half the real one, or less."]}, "run_times": {"this_property": ["Drawing of randomly displaced supercells: 1 s on 4 vCPUs (AMD EPYC).", "r²SCAN+rVV10 single point, 96 runs: from 5 s (18 atoms, 48 k-points) to 37 s (30 atoms, 72 k-points) on 16 vCPUs, summing to 26 min.", "r²SCAN DFPT permittivity and Born charges with their ground state (6 atoms, 432 k-points, further k-points of its own for the field's response): 67 s on 16 vCPUs (AMD EPYC).", "phono3py and FourPhonon, phonon Boltzmann transport with three-phonon scattering and randomly sampled four-phonon processes, after a fit of force constants to given forces (6 atoms, 2,205 three-phonon q-points): 3.6 min on 16 vCPUs (Intel Xeon).", "Together these used 8.1 vCPU-hours."]}}